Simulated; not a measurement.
{"formula": "BaZrO3", "space_group": "Pm-3m", "property": "the gap and the moments in a hybrid functional", "method": {"name": "a hybrid functional, starting from the crystal as relaxed in r²SCAN", "program": "dft", "settings": {"hybrid": "PBE0"}, "run_in": "PBE0", "as_run": ["The DFT code calculated the crystal as relaxed in r²SCAN, with no atom moved, in PBE0, which has 25% exact exchange at every range, with the rest of exchange and correlation from PBE."], "in_general": "Bands and any moments are made self-consistent in the hybrid from the ground state's magnetic order, with atoms held and without spin–orbit coupling. The less a crystal screens, the more exact exchange it needs. In our tests against 125 nonmagnetic solids' measured gaps, HSE06 was mostly nearer where PBE0 gave under 5 eV, which averaged 0.5 too wide. PBE0 was nearer above. Beyond 6.5 eV both fell short. The DFT code gives the levels and the moments, and our own scripts find the band edges among them."}, "notes": ["The DFT code calculated the crystal as relaxed in r²SCAN, with no atom moved, in PBE0, which has 25% exact exchange at every range, with the rest of exchange and correlation from PBE."], "structure": {"cell": {"a": 4.205}, "sites": [["Ba", "1a", 0, 0, 0], ["Zr", "1b", 0.5, 0.5, 0.5], ["O", "3c", 0, 0.5, 0.5]], "relaxed_in": "r²SCAN", "starting_structure": "a measured one from the Crystallography Open Database"}, "values": {"band_gap_by_PBE0_in_eV": 5.44}, "notes_on_the_results": {"notes": ["Band gap (PBE0): 5.44 eV, indirect, from R to Γ. The least direct gap is 5.71 eV, at Γ. r²SCAN's own gap is 3.73 eV, and its least direct gap is 3.96 eV."]}, "run_times": {"this_calculation": ["PBE0 single point with band energies (5 atoms, 5×5×5 k-mesh, bands at 3 k-points): 9 s on 16 vCPUs (AMD EPYC)."]}}